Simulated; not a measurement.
{"formula": "Lu4MnS7", "space_group": "Cm", "property": "effective masses", "method": {"name": "r²SCAN without spin–orbit coupling or phonons, as the bare bands' conductivity masses, averaged over each edge's carriers at 300 K", "program": "The DFT code and BoltzTraP2 26.3.1", "known_error": "We have no test on magnets, whose masses depend strongly on the functional."}, "notes": ["A carrier's mass is the harmonic mean over directions.", "The distance to the next band is the least at one k-point, among the states within 0.1 eV of the edge.", "The masses are averaged over magnetic domains.", "The moments are held in their order, which a real crystal may have lost at 300 K. Another order, even of nearly the same energy, can halve or double a heavy mass.", "The remaining notes are on the crystal's structure and ground state.", "r²SCAN can choose the wrong magnetic order, or give one to a crystal that really has none."], "caution": "The crystal's structure or ground state is in some doubt; see the notes after the results.", "structure": {"cell": {"a": 12.327, "b": 3.714, "c": 11.298, "beta": 104.73}, "sites": [["Lu", "2a", 0, 0, 0], ["Lu", "2a", 0.1133, 0, 0.4351], ["Lu", "2a", 0.3057, 0, 0.2022], ["Lu", "2a", 0.6942, 0, 0.8029], ["Mn", "2a", 0.8856, 0, 0.5839], ["S", "2a", 0.0367, 0, 0.7832], ["S", "2a", 0.2638, 0, 0.6509], ["S", "2a", 0.3402, 0, 0.9537], ["S", "2a", 0.4953, 0, 0.5052], ["S", "2a", 0.6593, 0, 0.0562], ["S", "2a", 0.742, 0, 0.3627], ["S", "2a", 0.9619, 0, 0.2192]], "relaxed_in": "r²SCAN", "starting_structure": "a calculated one from the Materials Project"}, "values": {"electron_mass_mₑ": 0.56, "electron_masses_by_direction_mₑ": {"along b": 0.3, "at 7° from a": 0.63, "at 7° from the normal to the ab plane": 2.3}, "electron_density_of_states_mass_mₑ": 0.71, "effective_density_of_conduction_states_at_300_K_per_cm3": 1.5e+19, "distance_to_the_next_conduction_band_of_its_spin_eV": 0.56, "hole_mass_mₑ": 2.8, "hole_masses_by_direction_mₑ": {"at 17° from the normal to the ab plane": 1.1, "along b": 5.9, "at 17° from a": 33}, "hole_density_of_states_mass_mₑ": 5.8, "effective_density_of_valence_states_at_300_K_per_cm3": 3.5e+20, "distance_to_the_next_valence_band_of_its_spin_eV": 0.02}, "ground_state": {"method": "r²SCAN", "program": "dft", "energy_above_hull_meV_per_atom": 48, "magnetic_order": "antiferromagnetic"}, "notes_on_the_results": {"notes": ["The magnetic cell is twice as large as the crystal's primitive cell. That folds the bands, so the next band can be the same one, brought from another wavevector.", "The remaining notes are on the crystal's structure and ground state.", "Without a U, the gap in r²SCAN of a compound with moments on an open d shell can be several times too narrow."]}, "run_times": {"this_property": ["r²SCAN single point with band energies, 10 runs (24 atoms, 80 k-points, spin-polarised): from 51 s (bands at 1 k-point) to 4.6 min (bands at 160 k-points) on 16 vCPUs, summing to 32 min.", "BoltzTraP2, band interpolation and Boltzmann transport (24 atoms, 10 bands, 576 irreducible k-points): 9 s on 4 vCPUs (AMD EPYC).", "Together these used 8.5 vCPU-hours."]}}